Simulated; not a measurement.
{"formula": "Na4BeAlSi4O12Cl", "space_group": "I-4", "property": "relaxed structure and formation energy", "method": {"name": "r²SCAN", "program": "dft", "known_error": "On oxides and halides in our tests, it missed measured formation enthalpies by 0.07 eV per atom and volumes by 1% on average. Its competing phases and elements may have used any of our builds. Put on one zero, their energies agreed within 0.13 meV per atom in nine of ten, but about one magnetic run in fifty ended in another state."}, "notes": ["A learned potential took the relaxation's first steps, and DFT finished it. No distortion of lower symmetry was looked for, except any that an order of spins or orbitals brings, so the crystal may be unstable against one.", "The hull is built from a list of measured and predicted phases of these elements, in the same method. Most of those were relaxed by a learned potential and then loosely by DFT, which in a few left the potential's cell as it was.", "A label such as O1 counts that element's sites, in the structure's order.", "The gap in r²SCAN is typically 20 to 30% too narrow, by our tests."], "caution": "Some of these results are doubtful; see the notes after them.", "values": {"formation_energy_eV_per_atom": -2.836, "energy_above_hull_meV_per_atom": 0, "cohesive_energy_eV_per_atom": 5.7, "band_gap_eV": 5.34, "gap_is_direct": false, "least_direct_gap_eV": 5.45, "density_g_per_cm3": 2.36, "volume_Å3_per_atom": 14.34, "magnetic_order": "none", "dimensions_of_bonding": 3, "is_polar": false, "nearest_neighbours_Å": {"Si–O": 1.59, "Be–O": 1.63, "Al–O": 1.75, "Na–O": 2.29, "Na–Cl": 2.7}, "neighbours": {"Na": "4 O at 2.29 to 2.58 Å and 1 Cl at 2.70 Å [1 more O at 3.09 Å]", "Be": "4 O at 1.63 Å [BeO₄ tetrahedron]", "Al": "4 O at 1.75 Å [AlO₄ tetrahedron]", "Si": "4 O (1 at 1.59, 1 at 1.62 and 2 at 1.65 Å) [SiO₄ tetrahedron, angles 106 to 117°]", "O1": "1 Si at 1.59 Å, 1 Be at 1.63 Å and 2 Na at 2.29 and 2.58 Å", "O2": "1 Si at 1.62 Å, 1 Al at 1.75 Å (Si–O–Al 134°) and 1 Na at 2.38 Å", "O3": "2 Si at 1.65 Å (141° apart) and 1 Na at 2.36 Å", "Cl": "4 Na at 2.70 Å"}, "shortest_distances_of_other_pairs_Å": {"Na–Be": 2.98, "Be–Si": 3.05, "Na–Si": 3.07, "Si–Si": 3.1, "Al–Si": 3.1, "Na–Al": 3.49}, "lowest_mixture_of_other_formulas": [{"formula": "Na2BeSi2O6", "space_group": "Fdd2", "share_of_atoms": 0.478, "formation_energy_eV_per_atom": -2.802, "structure_is_from": "the Materials Project"}, {"formula": "NaAlSi3O8", "space_group": "P-1", "share_of_atoms": 0.283, "formation_energy_eV_per_atom": -3.014, "structure_is_from": "the Materials Project"}, {"formula": "Na4Al3Si3O12Cl", "space_group": "P-43n", "share_of_atoms": 0.167, "formation_energy_eV_per_atom": -2.919, "structure_is_from": "the Materials Project"}, {"formula": "NaCl", "space_group": "Fm-3m", "share_of_atoms": 0.072, "formation_energy_eV_per_atom": -2.098, "structure_is_from": "the Materials Project"}], "energy_above_that_mixture_meV_per_atom": -6}, "measured": ["Measured at 293 K: a = 8.640 Å and c = 8.873 Å (Antao et al., American Mineralogist 89, 492, 2004; COD 9003361). The relaxed volume is 0.4% smaller. In the measured cell, the relaxed fractional coordinates put every atom within 0.04 Å of its measured place.", "Measured: density 2.36 g/cm³ (tugtupite, calculated from lattice constants, X-ray cell).", "Measured: density 2.4 g/cm³ (tugtupite, mean specific gravity of gem material).", "Measured: density 2.3 g/cm³ (tugtupite, specific gravity).", "Measured: volume 14.33 Å³/atom (338 K, diffraction).", "Measured: volume 14.40 Å³/atom (293 K, diffraction).", "Measured: volume 14.33 Å³/atom (306 K, diffraction)."], "structure": {"cell": {"a": 8.623, "c": 8.869}, "sites": [["Na", "8g", 0.1543, 0.3015, 0.0677], ["Be", "2a", 0, 0, 0], ["Al", "2b", 0, 0, 0.5], ["Si", "8g", 0.0141, 0.2464, 0.7541], ["O", "8g", 0.0385, 0.8474, 0.8992], ["O", "8g", 0.0783, 0.1476, 0.6125], ["O", "8g", 0.1329, 0.6508, 0.6909], ["Cl", "2c", 0, 0.5, 0.25]], "relaxed_in": "r²SCAN", "before_relaxation": {"source": "a measured one from the Crystallography Open Database", "space_group": "I-4", "cell": {"a": 8.64, "c": 8.873}, "sites": [["Na", "8g", 0.1563, 0.3028, 0.0682], ["Be", "2a", 0, 0, 0], ["Al", "2b", 0, 0, 0.5], ["Si", "8g", 0.0127, 0.2467, 0.7542], ["O", "8g", 0.0385, 0.8472, 0.8988], ["O", "8g", 0.0744, 0.1486, 0.6123], ["O", "8g", 0.1343, 0.6504, 0.6917], ["Cl", "2c", 0, 0.5, 0.25]]}}, "notes_on_the_results": {"notes": ["Through its 4 O and 1 Cl, Na shares edges with 1 Be and 1 Si, and corners with 5 Na (Na–O/Cl–Na 107 to 124°), 1 Al and 3 Si. Through its 4 O, Be shares edges with 4 Na, and corners with 4 Si. Through its 4 O, Al shares corners with 4 Na and 4 Si. Through its 4 O, Si shares an edge with 1 Na, and corners with 3 Na, 1 Be, 1 Al and 2 Si (Si–O–Si 141°).", "The formation energy is relative to bcc Na, hcp Be, fcc Al, diamond Si, O₂ molecules and Cl₂ molecules.", "Learned potentials relaxed some other structures of this formula and put them higher, and DFT didn't calculate them, so one may still be lower. The nearest is in space group Cc, and is estimated to lie about 55 meV per atom higher.", "The relaxed crystal is itself among the listed phases, one from the Materials Project, and the Materials Project or the COD lists a sample in its space group.", "No moments survive from a start with parallel spins.", "The band gap is indirect, from the zone-boundary point k = (0, 0, 1) to Γ. The least direct gap lies at Γ. Here k is in the reciprocal axes of the conventional cell."]}, "run_times": {"relaxation_and_ground_state": ["The learned potential PET-MAD, first guess at the structure, which DFT may not use (23 atoms): 18 s on 4 vCPUs (AMD EPYC).", "r²SCAN single point, 2 runs (23 atoms): 11 s (3×3×3 k-mesh, spin-polarised) and 13 s (108 k-points) on 4 vCPUs (AMD EPYC).", "r²SCAN relaxation (23 atoms, 3×3×3 k-mesh, 4 steps): 7 s on 16 vCPUs (AMD EPYC).", "r²SCAN single point with band energies (23 atoms, 3×3×3 k-mesh, bands at 44 k-points): 11 s on 16 vCPUs (AMD EPYC).", "r²SCAN single point with band energies (23 atoms, 3×3×3 k-mesh, bands at 6 k-points): 7 s on 4 vCPUs (AMD EPYC).", "Together these used 8.1 vCPU-minutes."]}}